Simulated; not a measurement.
{"formula": "Y2Co4GaGe3", "space_group": "P-4m2", "property": "a calculation that gave no result", "of": {"calculation": "magnetocrystalline anisotropy", "settings": {"functional": "r2SCAN", "self-consistent": false}}, "method": {"name": "magnetocrystalline anisotropy, for the crystal as relaxed in r²SCAN", "program": "dft"}, "notes": ["The remaining notes are on the crystal's structure and ground state.", "r²SCAN puts the magnetic metals Cr, Fe and Co too low in energy beside many of their compounds, so one that has been made can seem unstable, most of all where that element is among its competing phases.", "r²SCAN can give a metal moments that are too large, or that the real one lacks, and can choose the wrong order."], "caution": "The crystal's structure or ground state is in some doubt; see the notes after the results.", "structure": {"cell": {"a": 4.009, "c": 9.838}, "sites": [["Y", "2g", 0, 0.5, 0.253], ["Co", "1a", 0, 0, 0], ["Co", "1b", 0.5, 0.5, 0], ["Co", "2g", 0, 0.5, 0.6307], ["Ga", "1c", 0.5, 0.5, 0.5], ["Ge", "1d", 0, 0, 0.5], ["Ge", "2g", 0, 0.5, 0.8677]], "relaxed_in": "r²SCAN", "starting_structure": "a calculated one from the Alexandria database"}, "ground_state": {"method": "r²SCAN", "program": "dft", "energy_above_hull_meV_per_atom": 69, "magnetic_order": "antiferromagnetic"}, "notes_on_the_results": {"notes": ["The anisotropy is not settled, since the spins' response to spin–orbit coupling comes out unstable. An unstable response may be the method's fault, or the calculated collinear order may be no minimum.", "The remaining notes are on the crystal's structure and ground state.", "In its magnetic order, a distortion strains the crystal by up to 0.5% and shifts atoms by up to 0.02 Å, which is averaged out in the structure that is given."]}, "run_times": {"this_calculation": ["r²SCAN single point with force-theorem magnetic anisotropy, stopped by an error, 3 runs (20 atoms, 128 k-points, spin-polarised): 5.6 to 19 min each on 16 vCPUs, summing to 30 min."]}}